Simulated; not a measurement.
{"formula": "BaAgAuSiTe4", "space_group": "C2", "property": "a calculation that gave no result", "of": {"calculation": "band gap's change with temperature"}, "method": {"name": "the non-adiabatic theory of Allen, Heine and Cardona, with r²SCAN's electrons and harmonic phonons from displaced atoms in a supercell", "program": "VASP 6.6.1, and our DFT code for the ground state and the response to a field"}, "notes": ["The remaining notes are on the crystal's structure and ground state.", "r²SCAN+rVV10 puts Cu's and Ag's filled d levels too high, so such a compound's gap is typically 0.6 to 1.1 eV too narrow, and can close."], "caution": "Some of these results are doubtful; see the notes after them.", "structure": {"cell": {"a": 10.66, "b": 8.776, "c": 7.334, "beta": 131.82}, "sites": [["Ag", "2a", 0, 0, 0], ["Ba", "2b", 0, 0.6621, 0.5], ["Au", "2a", 0, 0.3273, 0], ["Si", "2b", 0, 0.1592, 0.5], ["Te", "4c", 0.1858, 0.3233, 0.8836], ["Te", "4c", 0.1899, -0.0048, 0.494]], "relaxed_in": "r²SCAN+rVV10", "starting_structure": "a calculated one from the Open Quantum Materials Database"}, "ground_state": {"method": "r²SCAN+rVV10", "program": "our DFT code", "energy_above_hull_meV_per_atom": 33, "magnetic_order": "none"}, "notes_on_the_results": {"notes": ["In r²SCAN it has a phonon of next to no energy at Γ, so there are no harmonic vibrations to average over. So soft a mode depends on the functional and the meshes, and needn't mean that the crystal distorts.", "The vibrations are calculated without rVV10, in the cell that was relaxed with it, so this may come from the calculation and not from the crystal.", "The gap is narrower than any on which the supercell's one wave vector has been tested, so that may screen the vibrations wrongly."]}, "run_times": {"this_calculation": ["Our DFT code, r²SCAN single point (8 atoms, 180 k-points): 30 s on 4 vCPUs (AMD EPYC).", "Our DFT code, r²SCAN DFPT permittivity and Born charges with their ground state (8 atoms, 180 k-points, 9×9×9 k-mesh for the density and further k-points of its own for the field's response): 2.4 min on 16 vCPUs (AMD EPYC).", "The learned potential PET-OMAD, relaxation, and quasi-harmonic phonons in supercells (8-atom unit cell): 1.8 min on 4 vCPUs (AMD EPYC)."]}}